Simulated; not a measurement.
{"formula": "Rh3PdSn2", "space_group": "Pmc2_1", "property": "electric field gradients and quadrupole couplings", "method": {"name": "r²SCAN", "program": "our DFT code", "known_error": "In our tests on 74 crystals, 83 quadrupole couplings of various elements lay typically 10% from the measured ones, and within 25% four times in five, though small ones can be far off."}, "notes": ["The gradients are for atoms at rest. Vzz is the tensor's principal value of largest size. A coupling is the size of eQVzz/h, for the isotope's tabulated quadrupole moment Q (Stone, IAEA, INDC(NDS)-0833, 2021). A site's number counts its element's sites in the structure's order.", "Spin–orbit coupling is left out, which can move the gradients at and beside Sn. In our tests it moved some heavy elements' by next to nothing, and Bi's in Bi₂Se₃ by over half.", "The gradient at Pd is what is left of large parts that cancel. In our repeats of gradients over 0.3 × 10²¹ V/m² that passed our other checks, our DFT code's and VASP's sizes differed by over a quarter at 3 of 36 sites of Pd and 12 of 55 of Pt."], "structure": {"cell": {"a": 4.297, "b": 8.004, "c": 5.571}, "sites": [["Rh", "2a", 0, 0.0277, 0], ["Rh", "2a", 0, 0.3202, 0.3592], ["Rh", "2b", 0.5, 0.1804, 0.7101], ["Pd", "2b", 0.5, 0.4733, 0.0726], ["Sn", "2a", 0, 0.3458, 0.8368], ["Sn", "2b", 0.5, 0.1463, 0.2367]], "relaxed_in": "r²SCAN", "starting_structure": "a calculated one from the Alexandria database"}, "values": {"sites": {"Rh1": {"Vzz_1e21_V_per_m2": -2.72, "asymmetry": 0.22}, "Rh2": {"Vzz_1e21_V_per_m2": -2.74, "asymmetry": 0.28}, "Rh3": {"Vzz_1e21_V_per_m2": 3.46, "asymmetry": 0.04}, "Pd": {"Vzz_1e21_V_per_m2": -4.6, "asymmetry": 0.14, "Vzz_axis": "towards a neighbouring Pd", "isotope": "105Pd", "quadrupole_coupling_size_MHz": 73.4, "highest_NQR_line_MHz": 21.9}, "Sn1": {"Vzz_1e21_V_per_m2": 8.21, "asymmetry": 0.25}, "Sn2": {"Vzz_1e21_V_per_m2": 12.3, "asymmetry": 0.07}}}, "ground_state": {"method": "r²SCAN", "program": "our DFT code", "energy_above_hull_meV_per_atom": 0, "magnetic_order": "none"}, "notes_on_the_results": {"notes": ["Among the atoms of Pd, Vzz lies along 2 different directions.", "By Löwdin's projections, Pd's d orbitals hold 9.36 electrons, and dxy + dx²−y² − (dxz + dyz)/2 − dz² is −0.04, with z along the axis of Vzz. These counts move charge from anions to cations, so they compare only between sites with like neighbours, and to about 0.03 electron. A positive imbalance makes Vzz more positive, but uneven p orbitals, which aren't counted, often outweigh it.", "At Rh1, Rh2, Rh3, Sn1 and Sn2, a coarser mesh of k-points may change the gradient by up to a quarter, or by 0.04 × 10²¹ V/m² where it is small."]}, "run_times": {"this_property": ["Our DFT code, r²SCAN single point with electric field gradients, 2 runs (12 atoms): 16 s (490 k-points) and 33 s (960 k-points) on 16 vCPUs (AMD EPYC).", "Our DFT code, r²SCAN single point (12 atoms, 490 k-points): 28 s on 16 vCPUs (AMD EPYC).", "Together these used 21 vCPU-minutes."]}}